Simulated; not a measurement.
{"material": "Cu(111) on MoSi₂(001) (molybdenum disilicide structure)", "family": "metal films on silicides and a germanide", "design": {"metal": "Cu(111)", "substrate": "MoSi2(001)"}, "interface": "Cu(111) on MoSi₂(001) (molybdenum disilicide structure)", "metal_structure": "fcc", "model": "A clean film on a clean face, at 0 K. It is strained to a common cell with at least six of its atoms to a layer, and never to a smaller one or a multiple of that, even where the two lattices match, so it usually meets the face at many different sites. The work of adhesion is the work to part them, or twice the metal's surface energy if that is less. The contact angle follows from it by the Young–Dupré equation.", "method": "r²SCAN+rVV10 with PAW at 450 eV, in the DFT code. The learned potential PET-MAD searched for the face's reconstruction and the film's placing, and DFT relaxed the lowest that it found, with the ceramic's lower half held and the film's outer layers rigid. There is no dipole correction. Each material's crystal and surface energy, and an insulator's band edges, were calculated once beforehand, and aren't among this design's timed runs.", "check_against_measurements": {"summary": "No measurement of wetting was found for these crystals, so the values are unchecked. On insulating oxides and halides, the same method's changes were 0.73 J/m² off, against 0.84 for predicting none.", "properties": {}}, "work_of_adhesion_J_per_m2": 3.58, "work_to_part_J_per_m2": 3.58, "work_to_part_before_sides_relax_J_per_m2": 3.77, "work_to_part_by_PET_MAD_J_per_m2": 2.73, "given_back_as_sides_relax_J_per_m2": {"film": 0.18, "ceramic": 0.01}, "contact_angle_degrees": 22, "metal_surface_energy_J_per_m2": 1.85, "ceramic_surface_energy_mean_of_both_faces_J_per_m2": 2.74, "first_layer_above_highest_ceramic_atom_angstrom": 1.75, "first_layer_to_nearest_ceramic_atom": {"Cu–Si": {"least_angstrom": 2.26, "mean_angstrom": 2.3, "film_atoms": 9, "film_atoms_near_the_least": 9, "near_means_within_angstrom": 0.35}, "Cu–Mo": {"least_angstrom": 3.13, "mean_angstrom": 3.2, "film_atoms": 9, "film_atoms_near_the_least": 9, "near_means_within_angstrom": 0.35}}, "in_the_top_angstrom_of_a_cell_of_the_bare_face": "1 Si", "area_angstrom2": 51.1, "film_principal_strains": [0.0366, -0.0025], "angle_as_laid_between_film_shortest_in_plane_bond_and_face_shortest_repeat_degrees": 15.9, "k_mesh": [6, 2, 1], "crystals": ["MoSi₂ is indexed in I4/mmm, with a = 3.197 Å, c = 7.811 Å, as DFT relaxed it. It started from the Crystallography Open Database's entry 1010282, which PET-MAD relaxed first."], "structure_relaxed_by_PET_MAD": {"cell_angstrom": [[3.197, 3.197, 0.0], [-6.393, 9.59, 0.0], [0.0, 0.0, 29.179]], "elements": ["Si", "Si", "Si", "Si", "Si", "Mo", "Mo", "Mo", "Mo", "Mo", "Si", "Si", "Si", "Si", "Si", "Si", "Si", "Si", "Si", "Si", "Mo", "Mo", "Mo", "Mo", "Mo", "Si", "Si", "Si", "Si", "Si", "Si", "Si", "Si", "Si", "Si", "Mo", "Mo", "Mo", "Mo", "Mo", "Si", "Si", "Si", "Si", "Si", "Cu", "Cu", "Cu", "Cu", "Cu", "Cu", "Cu", "Cu", "Cu", "Cu", "Cu", "Cu", "Cu", "Cu", "Cu", "Cu", "Cu", "Cu", "Cu", "Cu", "Cu", "Cu", "Cu", "Cu", "Cu", "Cu", "Cu", "Cu", "Cu", "Cu", "Cu", "Cu", "Cu", "Cu", "Cu", "Cu"], "positions_angstrom": [[-1.598, 7.992, 5.5], [-4.795, 7.992, 5.5], [1.598, 1.599, 5.5], [1.598, 4.795, 5.5], [-1.598, 4.795, 5.5], [-3.197, 6.394, 6.724], [-3.197, 9.59, 6.724], [0.0, 0.0, 6.724], [0.0, 3.197, 6.724], [0.0, 6.394, 6.724], [-1.598, 7.992, 8.0], [-4.795, 7.992, 8.0], [1.599, 1.599, 8.0], [1.599, 4.795, 8.0], [-1.598, 4.795, 8.0], [-3.196, 6.394, 9.302], [-3.196, 9.59, 9.302], [0.0, 0.0, 9.302], [0.0, 3.197, 9.302], [0.0, 6.394, 9.302], [-1.598, 7.992, 10.603], [-4.795, 7.992, 10.603], [1.598, 1.598, 10.603], [1.598, 4.795, 10.603], [-1.598, 4.795, 10.603], [-3.196, 6.394, 11.884], [-3.197, 9.59, 11.885], [0.0, 0.002, 11.885], [-0.002, 3.198, 11.885], [-0.0, 6.395, 11.884], [-1.598, 7.991, 13.178], [-4.792, 7.993, 13.176], [-4.797, 11.188, 13.174], [1.599, 4.799, 13.178], [-1.599, 4.796, 13.179], [-3.198, 6.393, 14.477], [-3.195, 9.587, 14.479], [-6.394, 9.591, 14.476], [-0.004, 3.2, 14.481], [-0.0, 6.394, 14.478], [-1.597, 7.987, 15.706], [-4.795, 7.992, 15.702], [-4.796, 11.184, 15.69], [1.603, 4.793, 15.705], [-1.6, 4.797, 15.709], [2.219, 5.937, 17.597], [4.668, 6.421, 17.47], [3.87, 3.921, 17.597], [0.209, 7.515, 17.49], [3.059, 8.267, 17.496], [-1.358, 9.469, 17.49], [1.086, 9.833, 17.502], [0.017, 14.294, 17.473], [-0.507, 11.85, 17.608], [3.249, 6.826, 19.62], [2.488, 4.335, 19.594], [4.994, 5.032, 19.571], [1.447, 8.546, 19.563], [3.914, 9.317, 19.608], [-0.315, 10.347, 19.607], [2.115, 11.076, 19.56], [-2.102, 12.124, 19.599], [0.395, 12.879, 19.621], [4.255, 7.854, 21.623], [3.544, 5.368, 21.623], [2.834, 2.881, 21.623], [2.479, 9.63, 21.623], [1.768, 7.144, 21.623], [0.703, 11.406, 21.623], [-0.008, 8.919, 21.623], [-1.073, 13.182, 21.623], [-1.783, 10.695, 21.623], [2.124, 5.723, 23.679], [4.61, 6.433, 23.679], [3.9, 3.947, 23.679], [0.348, 7.499, 23.679], [2.834, 8.209, 23.679], [-1.428, 9.275, 23.679], [1.058, 9.985, 23.679], [-0.008, 14.247, 23.679], [-0.718, 11.761, 23.679]]}, "structure_relaxed_by_DFT": {"cell_angstrom": [[3.197, 3.197, 0.0], [-6.393, 9.59, 0.0], [0.0, 0.0, 29.179]], "elements": ["Si", "Si", "Si", "Si", "Si", "Mo", "Mo", "Mo", "Mo", "Mo", "Si", "Si", "Si", "Si", "Si", "Si", "Si", "Si", "Si", "Si", "Mo", "Mo", "Mo", "Mo", "Mo", "Si", "Si", "Si", "Si", "Si", "Si", "Si", "Si", "Si", "Si", "Mo", "Mo", "Mo", "Mo", "Mo", "Si", "Si", "Si", "Si", "Si", "Cu", "Cu", "Cu", "Cu", "Cu", "Cu", "Cu", "Cu", "Cu", "Cu", "Cu", "Cu", "Cu", "Cu", "Cu", "Cu", "Cu", "Cu", "Cu", "Cu", "Cu", "Cu", "Cu", "Cu", "Cu", "Cu", "Cu", "Cu", "Cu", "Cu", "Cu", "Cu", "Cu", "Cu", "Cu", "Cu"], "positions_angstrom": [[-1.598, 7.992, 5.5], [-4.795, 7.992, 5.5], [1.598, 1.599, 5.5], [1.598, 4.795, 5.5], [-1.598, 4.795, 5.5], [-3.197, 6.394, 6.724], [-3.197, 9.59, 6.724], [0.0, 0.0, 6.724], [0.0, 3.197, 6.724], [0.0, 6.394, 6.724], [-1.598, 7.992, 8.0], [-4.795, 7.992, 8.0], [1.599, 1.599, 8.0], [1.599, 4.795, 8.0], [-1.598, 4.795, 8.0], [-3.196, 6.394, 9.302], [-3.196, 9.59, 9.302], [0.0, 0.0, 9.302], [0.0, 3.197, 9.302], [0.0, 6.394, 9.302], [-1.598, 7.992, 10.603], [-4.795, 7.992, 10.603], [1.598, 1.598, 10.603], [1.598, 4.795, 10.603], [-1.598, 4.795, 10.603], [-3.196, 6.391, 11.897], [-3.194, 9.59, 11.895], [0.0, 0.0, 11.893], [-0.0, 3.2, 11.896], [-0.001, 6.393, 11.897], [-1.598, 7.986, 13.209], [-4.787, 7.991, 13.201], [-4.798, 11.187, 13.194], [1.598, 4.804, 13.204], [-1.602, 4.795, 13.211], [-3.198, 6.391, 14.512], [-3.193, 9.59, 14.505], [-6.392, 9.591, 14.498], [0.001, 3.201, 14.51], [-0.002, 6.391, 14.513], [-1.611, 7.994, 15.704], [-4.8, 8.006, 15.689], [-4.795, 11.184, 15.668], [1.618, 4.788, 15.696], [-1.599, 4.785, 15.712], [2.22, 6.006, 17.519], [4.651, 6.408, 17.418], [3.833, 3.905, 17.514], [0.166, 7.517, 17.436], [3.094, 8.295, 17.436], [-1.347, 9.506, 17.433], [1.074, 9.8, 17.441], [0.003, 14.294, 17.419], [-0.464, 11.87, 17.536], [3.237, 6.826, 19.562], [2.47, 4.339, 19.512], [4.968, 5.02, 19.496], [1.429, 8.534, 19.491], [3.902, 9.319, 19.546], [-0.329, 10.349, 19.544], [2.086, 11.073, 19.488], [-2.114, 12.122, 19.518], [0.38, 12.883, 19.564], [4.256, 7.841, 21.546], [3.546, 5.355, 21.546], [2.836, 2.868, 21.546], [2.48, 9.617, 21.546], [1.77, 7.131, 21.546], [0.704, 11.393, 21.546], [-0.006, 8.906, 21.546], [-1.071, 13.169, 21.546], [-1.782, 10.682, 21.546], [2.125, 5.71, 23.602], [4.612, 6.42, 23.602], [3.901, 3.934, 23.602], [0.349, 7.486, 23.602], [2.836, 8.196, 23.602], [-1.427, 9.262, 23.602], [1.06, 9.972, 23.602], [-0.006, 14.234, 23.602], [-0.716, 11.748, 23.602]]}, "run_times": ["search of a film's placings with PET-MAD (81 atoms): 48 s on 16 vCPUs (AMD EPYC).", "r²SCAN+rVV10 relaxation of a slab, 5 runs (36 to 81 atoms): 27 to 120 s each on 16 vCPUs (AMD EPYC, Intel Xeon)."]}